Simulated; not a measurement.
{"formula": "Y3Fe5O12", "space_group": "Ia-3d", "property": "the electronic and static permittivities, Born charges and optical vibrations at Γ", "method": {"name": "the dielectric response, starting from the crystal as relaxed in HSEsol", "program": "our DFT code", "run_in": "HSEsol", "as_run": ["Our DFT code calculated the response to a field by perturbation theory in HSEsol, for the relaxed crystal, in its magnetic order."], "by_quantity": ["birefringence: HSEsol, of the electrons alone, at long wavelengths; in size", "refractive index: HSEsol, of the electrons alone, at long wavelengths"], "in_general": "Perturbation theory gives the electronic permittivity and, except in most magnets, the Born charges. Where it can't take the ground state's functional, another stands in. Harmonic vibrations give the ions' part. Against measurements, r²SCAN's electronic permittivity was typically 5% off (HSE06's 2%), at worst 31% high or 66% low, and the top frequency 3%. Across 120 crystals, r²SCAN's static permittivity was typically 4% off below 20, and 21% above. Our DFT code gives the electrons' response and force constants. A repeat uses VASP. Our own scripts take slopes where runs give only forces or Berry phases, impose symmetry and sum rules, find the modes, and apply Gonze and Lee's formulas."}, "structure": {"cell": {"a": 12.258}, "sites": [["Y", "24c", 0.125, 0, 0.25], ["Fe", "16a", 0, 0, 0], ["Fe", "24d", 0.375, 0, 0.25], ["O", "96h", 0.027, 0.0569, 0.6506]], "relaxed_in": "HSEsol", "starting_structure": "a measured one from the Crystallography Open Database"}, "values": {"electronic_permittivity": 4.68, "static_permittivity": null, "refractive_index": 2.164, "birefringence": 0, "lowest_optical_vibration_at_Γ_in_cm⁻¹": null, "highest_vibration_at_Γ_without_the_longitudinal_shift_in_cm⁻¹": null, "highest_vibration_at_Γ_with_the_longitudinal_shift_in_cm⁻¹": null}, "notes_on_the_results": {"notes": ["Our DFT code calculated the response to a field by perturbation theory in HSEsol, for the relaxed crystal, in its magnetic order.", "Electronic permittivity ε∞, with the ions held: 4.68. Well below the gap and above the vibrations, the mean gives a refractive index of 2.164.", "Born charges in e, as means over directions: Y +3.86, Fe1 +4.07, Fe2 +2.91 (principal values +2.60, +2.60 and +3.54), O −2.37 (principal values −3.14, −2.04 and −1.92).", "The run for the vibrations at Γ was stopped at our time limit, so neither they nor the static permittivity are given."]}, "run_times": {"this_calculation": ["Our DFT code, HSEsol DFPT Γ-point phonons with their ground state, unfinished (80 atoms, 2×2×2 k-mesh, spin-polarised): 10 h on 32 vCPUs (AMD EPYC).", "Our DFT code, HSEsol single point (80 atoms, 2×2×2 k-mesh, spin-polarised): 52 min on 16 vCPUs (Intel Xeon).", "Our DFT code, HSEsol DFPT permittivity and Born charges with their ground state (80 atoms, 2×2×2 k-mesh, spin-polarised): 26 min on 32 vCPUs (AMD EPYC).", "Together these used 348 vCPU-hours."]}}